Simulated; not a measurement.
{"formula": "Hf4AuGa3", "space_group": "Pmm2", "property": "relaxed structure and formation energy", "method": {"name": "r²SCAN", "program": "our DFT code", "known_error": "On alloys and other crystals with few anions or none in our tests, it missed measured formation enthalpies by 0.05 eV per atom and volumes by 1.5% on average. Its competing phases and elements may have used any of our builds. Put on one zero, their energies agreed within 0.13 meV per atom in nine of ten, but about one magnetic run in fifty ended in another state."}, "notes": ["A learned potential took the relaxation's first steps, and DFT finished it. No distortion of lower symmetry was looked for, except any that an order of spins or orbitals brings, so the crystal may be unstable against one.", "The values with spin–orbit coupling rest on a further run, with no atom moved. All the others leave it out. In our tests on six compounds, our DFT code and VASP differed by 0.01 eV per atom on average in the coupling's effect on the formation energy.", "The hull is built from a list of measured and predicted phases of these elements, in the same method. Most of those were relaxed by a learned potential and then loosely by DFT, which in a few left the potential's cell as it was.", "In our tests the cohesive energies of 22 transition metals missed by 0.4 eV per atom on average, and a compound carries its elements' errors in proportion.", "The states at the Fermi level are averaged over about 0.1 eV.", "A label such as Hf1 counts that element's sites, in the structure's order.", "The formation energy is relative to hcp Hf, fcc Au and α-Ga.", "Our list of phases has no other structure of this formula, so none was compared."], "values": {"formation_energy_eV_per_atom": -0.541, "energy_above_hull_meV_per_atom": 59, "cohesive_energy_eV_per_atom": 5.21, "band_gap_eV": 0.0, "states_at_fermi_level_per_eV_per_atom": 0.65, "unenhanced_sommerfeld_coefficient_mJ_per_K2_per_mol_of_atoms": 1.53, "density_g_per_cm3": 12.27, "volume_Å3_per_atom": 18.95, "magnetic_order": "none", "formation_energy_with_spin_orbit_eV_per_atom": -0.558, "band_gap_with_spin_orbit_eV": 0.0, "states_at_fermi_level_with_spin_orbit_per_eV_per_atom": 0.65, "dimensions_of_bonding": 3, "is_polar": true, "nearest_neighbours_Å": {"Ga–Ga": 2.53, "Au–Ga": 2.6, "Hf–Ga": 2.75}, "neighbours": {"Hf1": "6 Ga (4 at 2.78 and 2 at 2.95 Å), 1 Au at 2.85 Å and 6 Hf (2 at 3.46 and 4 at 3.49 Å)", "Hf2": "7 Ga (1 at 2.75, 4 at 2.80 and 2 at 3.00 Å) and 6 Hf (4 at 3.44 and 2 at 3.46 Å)", "Hf3": "5 Ga (1 at 2.76 and 4 at 2.80 Å), 2 Au at 3.07 Å and 6 Hf (4 at 3.44 and 2 at 3.61 Å)", "Hf4": "3 Ga (1 at 2.77 and 2 at 3.10 Å), 4 Au at 2.80 Å and 6 Hf (4 at 3.49 and 2 at 3.61 Å)", "Au": "2 Ga at 2.60 Å and 7 Hf (4 at 2.80, 1 at 2.85 and 2 at 3.07 Å)", "Ga1": "2 Au at 2.60 Å and 7 Hf (1 at 2.75, 4 at 2.80 and 2 at 3.10 Å)", "Ga2 and Ga3": "2 Ga at 2.53 Å and 7 Hf at 2.76 to 3.00 Å"}, "shortest_distances_of_other_pairs_Å": {"Au–Au": 3.84}, "lowest_mixture_of_other_formulas": [{"formula": "HfGa", "space_group": "I4_1/amd", "share_of_atoms": 0.75, "formation_energy_eV_per_atom": -0.604, "structure_is_by_analogy": true}, {"formula": "HfAu", "space_group": "P4/nmm", "share_of_atoms": 0.25, "formation_energy_eV_per_atom": -0.584, "structure_is_from": "the Materials Project"}], "energy_above_that_mixture_meV_per_atom": 59}, "structure": {"cell": {"a": 3.857, "b": 3.841, "c": 10.233}, "sites": [["Hf", "1a", 0, 0, 0], ["Hf", "1b", 0, 0.5, 0.281], ["Hf", "1c", 0.5, 0, 0.4872], ["Hf", "1d", 0.5, 0.5, 0.7863], ["Au", "1a", 0, 0, 0.7211], ["Ga", "1b", 0, 0.5, 0.5497], ["Ga", "1c", 0.5, 0, 0.2178], ["Ga", "1d", 0.5, 0.5, 0.0568]], "relaxed_in": "r²SCAN", "before_relaxation": {"source": "a calculated one from the Alexandria database", "space_group": "Pmm2", "cell": {"a": 3.847, "b": 3.888, "c": 10.308}, "sites": [["Hf", "1a", 0, 0, 0], ["Hf", "1b", 0, 0.5, 0.283], ["Hf", "1c", 0.5, 0, 0.4876], ["Hf", "1d", 0.5, 0.5, 0.7889], ["Au", "1a", 0, 0, 0.7225], ["Ga", "1b", 0, 0.5, 0.5504], ["Ga", "1c", 0.5, 0, 0.2197], ["Ga", "1d", 0.5, 0.5, 0.0576]]}}, "notes_on_the_results": {"notes": ["The HfGa in the mixture lies 29 meV per atom below a measured form, which is in space group Pbcm (COD 1522450).", "No lower state came from starting with parallel or opposed spins."]}, "run_times": {"relaxation_and_ground_state": ["The learned potential PET-MAD, first guess at the structure, which DFT may not use (8 atoms): 16 s on 4 vCPUs (AMD EPYC).", "Our DFT code, r²SCAN single point, 9 runs (8 atoms): from 16 s (240 k-points, light settings) to 43 s (616 k-points) on 4 vCPUs (AMD EPYC), summing to 4.4 min.", "Our DFT code, r²SCAN single point, 4 runs (16 atoms, spin-polarised, light settings): from 31 s (100 k-points) to 36 s (120 k-points) on 16 vCPUs, summing to 2.2 min.", "Our DFT code, r²SCAN relaxation, 2 runs (8 atoms, 240 k-points): 17 s (6 steps) and 18 s (7 steps) on 16 vCPUs (AMD EPYC).", "Our DFT code, r²SCAN single point with band energies (8 atoms, 288 k-points, bands at 272 k-points): 22 s on 16 vCPUs (AMD EPYC).", "Our DFT code, r²SCAN single point with density of states (8 atoms, 120 k-points, 960-point k-mesh for the density of states): 39 s on 4 vCPUs (AMD EPYC).", "Our DFT code, r²SCAN+SOC single point with density of states (8 atoms, 120 k-points, 960-point k-mesh for the density of states): 39 s on 16 vCPUs (AMD EPYC).", "Together these used 83 vCPU-minutes."]}}